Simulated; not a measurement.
{"formula": "AcNiPuO6", "space_group": "P312", "property": "effective masses", "method": {"name": "r²SCAN+U without spin–orbit coupling or phonons, as the bare bands' conductivity masses, averaged over each edge's carriers at 300 K", "program": "The DFT code and BoltzTraP2 26.3.1"}, "notes": ["A carrier's mass is the harmonic mean over directions.", "The distance to the next band is the least at one k-point, among the states within 0.1 eV of the edge.", "The moments are held in their order, which a real crystal may have lost at 300 K. Another order, even of nearly the same energy, can halve or double a heavy mass.", "These masses can depend strongly on the U, and with the same U two codes differed by a quarter in one of our tests. Real carriers in such a crystal may hop as small polarons, which are left out.", "In reality an actinide's 5f bands are much changed by spin–orbit coupling and by correlation, which are left out, so the figures for any edge that is made of them are only a rough guide.", "The remaining notes are on the crystal's structure and ground state.", "A partly filled 5f shell has several states in r²SCAN, and a calculation can end in one that is up to 0.1 eV per atom above the lowest, with another gap and another ranking of the magnetic orders.", "r²SCAN puts the filled 5f levels of plutonium too high and the empty ones too low, so the real gap may be much wider than r²SCAN's, as it was by 1.5 to 2 eV in our tests of three dioxides.", "With spin–orbit coupling a gap in r²SCAN+U is usually too narrow, so it needn't be nearer the real one than the gap without.", "r²SCAN+U can choose the wrong magnetic order, or give one to a crystal that really has none."], "caution": "Some of these results are doubtful; see the notes after them.", "values": {"electron_mass_mₑ": 32, "electron_masses_by_direction_mₑ": {"in the ab plane": 28, "along c": 42}, "electron_density_of_states_mass_mₑ": 18, "effective_density_of_conduction_states_at_300_K_per_cm3": 1.9e+21, "distance_to_the_next_conduction_band_of_its_spin_eV": 0.0, "hole_mass_mₑ": 4.8, "hole_masses_by_direction_mₑ": {"in the ab plane": 3.6, "along c": 15}, "hole_density_of_states_mass_mₑ": 7.4, "effective_density_of_valence_states_at_300_K_per_cm3": 5e+20, "distance_to_the_next_valence_band_of_its_spin_eV": 0.12}, "structure": {"cell": {"a": 5.3, "c": 5.494}, "sites": [["Ni", "1a", 0, 0, 0], ["Ac", "1d", "1/3", "2/3", 0.5], ["Pu", "1e", "2/3", "1/3", 0], ["O", "6l", 0.3432, 0.0366, 0.2073]], "relaxed_in": "r²SCAN+U (U = 2.4 eV on Ni)", "starting_structure": "a calculated one from the Alexandria database"}, "ground_state": {"method": "r²SCAN+U", "program": "dft", "energy_above_hull_meV_per_atom": 10, "magnetic_order": "antiferromagnetic", "kind_of_order_is_decided_in_this_method": false}, "notes_on_the_results": {"notes": ["HSE06 puts a band edge in another valley, so the masses may differ from these.", "The gap of these bands, 1.59 eV, is well under HSE06's, 2.69, so their edges may be other states than the real ones, or have other shapes.", "The magnetic cell is twice as large as the crystal's primitive cell. That folds the bands, so the next band can be the same one, brought from another wavevector.", "The remaining notes are on the crystal's structure and ground state.", "The ground state's moments on plutonium are the spins alone, without the orbital moments that spin–orbit coupling brings. The real moments on plutonium, and their order, may be quite different, or they may vanish.", "The magnetic order is undecided, since the lowest states are too close to rank with confidence.", "The gap depends on the order: in r²SCAN+U and on the same k-points, another state, with a net moment of 1.0 μB per formula unit, has a gap that is 0.10 eV narrower."], "on_the_method": {"known_error": "We have no test on magnets or on bands as narrow as its electrons' and holes', whose masses depend strongly on the functional and the U, and whose real carriers often hop as small polarons."}}, "run_times": {"this_property": ["r²SCAN+U single point with band energies, 4 runs (18 atoms, 196 k-points, spin-polarised): from 60 s (bands at 35 k-points) to 3.8 min (bands at 320 k-points) on 16 vCPUs (Intel Xeon), summing to 10 min.", "BoltzTraP2, band interpolation and Boltzmann transport (18 atoms, 24 bands, 135 irreducible k-points): 7 s on 4 vCPUs (AMD EPYC).", "Together these used 2.8 vCPU-hours."]}}